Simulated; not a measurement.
{"formula": "CaPt4Ge12", "space_group": "Im-3", "property": "Bader charges", "method": {"name": "r²SCAN, with Bader's analysis of the density", "program": "our DFT code", "known_error": "In our tests on over 100 crystals, our DFT code's and VASP's mean charges of an element differed by 0.01 e in the median, and by about 0.3 e at most, in perchlorates, where our DFT code's match a calculation with all the electrons."}, "notes": ["A Bader charge is not an oxidation state: in a salt it's usually smaller, and in an alloy it also counts how the atoms share the space.", "Our own script averages the atoms' charges, and gives any maximum of the density on a bond between two like atoms of a non-metal or metalloid to those atoms.", "Electrons between the atoms, as in an electride, count as an atom's unless the density has a maximum there.", "The values leave out spin–orbit coupling."], "structure": {"cell": {"a": 8.658}, "sites": [["Ca", "2a", 0, 0, 0], ["Pt", "8c", 0.25, 0.25, 0.25], ["Ge", "24g", 0, 0.1493, 0.3535]], "relaxed_in": "r²SCAN", "starting_structure": "a calculated one from the Alexandria database"}, "values": {"mean_charges_e": {"Ca": 1.46, "Pt": -1.0, "Ge": 0.21}, "mean_basin_volumes_Å3": {"Ca": 14.8, "Pt": 22.5, "Ge": 18.3}}, "ground_state": {"method": "r²SCAN", "program": "our DFT code", "energy_above_hull_meV_per_atom": 45, "magnetic_order": "none"}, "run_times": {"this_property": ["Our DFT code, r²SCAN single point with Bader charges (17 atoms, 256 k-points): 24 s on 4 vCPUs (AMD EPYC)."]}}